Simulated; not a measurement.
{"conductor": "CoSi2 (fluorite)", "boundary": "Σ11 (113)[1-10] symmetric tilt boundary", "disorientation_deg": 50.5, "guest": "S in place of Co", "series": ["The resistance that guests add to the Σ11 (113)[1-10] symmetric tilt boundary of CoSi2 (fluorite)", "The resistance that S adds to conductors' grain boundaries"], "method": "Landauer transmission at zero bias between two semi-infinite perfect crystals, from plane-wave PAW DFT in our DFT code, in r²SCAN, PBEsol and LAK (the meta-GGA of Lebeda, Aschebrock and Kümmel), all on one structure. The junction's potential comes from a slab of 181 atoms, with about 15 Å or more of each crystal, k-points that span 38 Å or more, a Gaussian smearing of 0.1 eV and no search for lower electronic states. Each crystal's potential comes from a bulk run of its own. The plane waves fade out smoothly around 510 eV in r²SCAN, 390 eV in PBEsol and 570 eV in LAK. The conductance per area, G, is averaged over the electrons' energies at 300 K, with the atoms at rest, and is summed over 406 inequivalent k-points in r²SCAN, which the program refined. With G₁ and G₂ the perfect crystals' ballistic conductances, the specific resistance is 1/G − (1/G₁ + 1/G₂)/2, a formula that takes the arriving electrons' directions to be randomised. 1 fΩ m² is 10⁻¹⁵ Ω m². Those sizes and methods are of the cell with 2.13 guests per nm². The clean boundary has the same cutoffs, in its own repeat.", "structure_found_by": "The clean boundary is flat, ordered and at 0 K. 2,272 trials on interatomic potentials, ranked by the learned potential PET-MAD, proposed its forms, at the crystal's own composition. r²SCAN relaxed the best in a periodic bicrystal, whose boundaries are about 12 Å apart, and this is the lowest that ended soundly, or the simplest that ties with it. It was then set between two perfect crystals at r²SCAN's lattice, which were held at the offset of that bicrystal's grains, and r²SCAN relaxed the 18 Å between them again, in a slab with about 7 Å or more of each. At 1.07 guests per nm², a learned potential proposed the guest's sites, r²SCAN relaxed 7 of them, and the lowest sound one was taken. Each denser cell starts from that site in a smaller repeat, with no new search, so it needn't be the lowest form at its coverage, and whether it would form wasn't calculated. Every cell was relaxed as a bicrystal with guests at one of its two boundaries, whose grains could part and slide, and then between perfect crystals as the clean one was. The guests are an ordered array, and not a random one. The dilute guest had no moment over 0.1 μB, so no cell has spin.", "tests": "On 15 ordered grain boundaries in 11 conductors, 25 Å of each crystal in the slab changed the resistance by at most 0.5%. Relaxing a region about 10 Å thicker around each of those boundaries changed its resistance by at most 2%. As a second code, SIESTA with TBtrans repeated 200 of our smaller ordered boundaries in PBEsol, on the same structures and by the same formula. Of those, 95 had a guest, and 183 were drawn at random. It gave no result on 2 more. Our DFT code's whole resistance differed from SIESTA's by a median 1.3%, and by at most 20%. In seven null tests, in which the guest was the host's own atom in a shaken supercell, the resistance came within 1.5% of the clean boundary's, and our margin for a real change is twice that. Without the refined run, what the guests add in the main method moved by a median 0.2% of the clean boundary's resistance, and by at most 3%, in 51 cells of 19 cases. A null test at copper's coherent twin was then 3.6% off, so without that run the margin is 7% at a boundary that reflects under a tenth.", "lab_check": "We found no usable measurement of what a known amount of an impurity adds to a boundary's resistance. On elemental metals' clean boundaries this method missed its lab check, as in earlier studies, since real polycrystals resisted up to several times as much.", "the_dilute_site": {"about": "In r²SCAN, PBEsol and RPBE, on r²SCAN's structures, scaled to each method's lattice, at a fixed length and at 0 K. A negative energy favours the boundary over the guest's lowest such site in the bulk. That form was also relaxed in a larger cell, of 324 sites, and these energies count from there. In 20 tests, twice the area moved such an energy by about 0.04 eV on average (3 to 6% of the mean size), and by 0.2 eV at most. The lab check above isn't of these energies.", "sort": "in place of Co", "distance_from_the_boundary's_plane_A": 0.04}, "by_coverage": [{"guests_per_nm2": 1.07, "guests'_spacing_along_their_rows_and_between_those_A": [8.4, 11.1], "doubts": ["Some of these results are doubtful; see the notes after them."], "results": {"r²SCAN": {"specific_resistance_fOhm_m2": 2.11, "conductance_per_fOhm_m2": 0.2976, "perfect_crystal's_ballistic_conductance_per_fOhm_m2": 0.802, "percent_of_channels_reflected": 62.9, "program's_estimate_of_the_k_sum's_error_in_the_conductance_percent": 0.6}, "PBEsol": {"specific_resistance_fOhm_m2": 2.04, "conductance_per_fOhm_m2": 0.3059, "perfect_crystal's_ballistic_conductance_per_fOhm_m2": 0.811, "percent_of_channels_reflected": 62.3, "program's_estimate_of_the_k_sum's_error_in_the_conductance_percent": 0.6}, "LAK": {"specific_resistance_fOhm_m2": 2.16, "conductance_per_fOhm_m2": 0.2921, "perfect_crystal's_ballistic_conductance_per_fOhm_m2": 0.794, "percent_of_channels_reflected": 63.2, "program's_estimate_of_the_k_sum's_error_in_the_conductance_percent": 0.6}}, "clean_boundary's_specific_resistance_fOhm_m2": {"r²SCAN": 1.99, "PBEsol": 1.87, "LAK": 2.06}, "added_resistance_fOhm_m2": {"r²SCAN": 0.13, "PBEsol": 0.16, "LAK": 0.1}, "added_as_percent_of_the_clean": {"r²SCAN": 6, "PBEsol": 9, "LAK": 5}, "agreement": "All 3 methods with a value have it raise the resistance, by 5% to 9%.", "in_r²SCAN": {"guest's_neighbours_within_1.25_times_its_shortest_bonds_A": {"Si": [2.18, 2.2], "Co": [2.23, 2.24]}, "widening_over_the_clean_boundary_A": 0.09, "grains'_slide_from_the_start_A": 0.04, "largest_change_in_a_distance_under_3.5_A_from_the_start_A": 0.03, "guest's_Bader_charge_e": "left out, as the program doubted its basins"}, "notes_on_the_results": {"doubts": ["In r²SCAN and PBEsol and LAK this cell or the clean one lacks the second, refined self-consistent run, so their difference is less sure."]}}, {"guests_per_nm2": 2.13, "guests'_spacing_along_their_rows_and_between_those_A": [6.5, 7.2], "doubts": ["Some of these results are doubtful; see the notes after them."], "results": {"r²SCAN": {"specific_resistance_fOhm_m2": 2.64, "conductance_per_fOhm_m2": 0.2572, "perfect_crystal's_ballistic_conductance_per_fOhm_m2": 0.802, "percent_of_channels_reflected": 67.9, "program's_estimate_of_the_k_sum's_error_in_the_conductance_percent": 0.6}, "PBEsol": {"specific_resistance_fOhm_m2": 2.51, "conductance_per_fOhm_m2": 0.2669, "perfect_crystal's_ballistic_conductance_per_fOhm_m2": 0.81, "percent_of_channels_reflected": 67.0, "program's_estimate_of_the_k_sum's_error_in_the_conductance_percent": 0.6}, "LAK": {"specific_resistance_fOhm_m2": 2.75, "conductance_per_fOhm_m2": 0.2497, "perfect_crystal's_ballistic_conductance_per_fOhm_m2": 0.795, "percent_of_channels_reflected": 68.6, "program's_estimate_of_the_k_sum's_error_in_the_conductance_percent": 0.6}}, "clean_boundary's_specific_resistance_fOhm_m2": {"r²SCAN": 1.99, "PBEsol": 1.87, "LAK": 2.06}, "added_resistance_fOhm_m2": {"r²SCAN": 0.66, "PBEsol": 0.64, "LAK": 0.68}, "added_as_percent_of_the_clean": {"r²SCAN": 33, "PBEsol": 34, "LAK": 33}, "agreement": "All 3 methods with a value have it raise the resistance, by 33% to 34%.", "in_r²SCAN": {"guest's_neighbours_within_1.25_times_its_shortest_bonds_A": {"Si": [2.17, 2.17], "Co": [2.25, 2.44]}, "widening_over_the_clean_boundary_A": 0.2, "grains'_slide_from_the_start_A": 0.14, "largest_change_in_a_distance_under_3.5_A_from_the_start_A": 0.56, "guest's_Bader_charge_e": "left out, as the program doubted its basins"}, "notes_on_the_results": {"doubts": ["In r²SCAN and PBEsol and LAK this cell or the clean one lacks the second, refined self-consistent run, so their difference is less sure."]}}], "the_boundary": {"about": "In r²SCAN, for the clean boundary in the periodic bicrystal. A bond joins unlike atoms within 2.88 Å. An atom is disturbed if its neighbours lie, as a root mean square, over a tenth of the shortest bond from their places in either grain.", "lattice_constants_A": [5.316, 5.316, 5.316], "energy_J_m2": 1.024, "excess_volume_A3_per_A2": 0.06, "repeat's_area_A2": 46.9, "the_boundary's_plane_is": "no mirror or glide plane", "disturbed_atoms_per_nm2": 44.8, "net_bonds_missing_per_nm2": -2.1, "shortest_distances_A": {"bicrystal": {"Co–Co": 2.54, "Co–Si": 2.19, "Si–Si": 2.24}, "bulk": {"Co–Co": 3.76, "Co–Si": 2.3, "Si–Si": 2.66}}}, "structure_at_2.13_guests_per_nm2": {"guest's_place_among_the_atoms_between_counted_from_0": 35, "repeat_in_the_plane_A": [[7.5173, 0.0, 0.0], [1.8793, 6.233, 0.0]], "lower_crystal": {"fills_the_heights_below_A": 2.799, "vectors_A": [[-3.7587, 0.0, 0.0], [1.8793, -6.233, 0.0], [1.8793, -2.8332, 1.6027]], "atoms_A": [["Co", 5.638, 0.628, 0.395], ["Si", 5.638, 1.762, 2.399], ["Si", 5.638, 4.028, 6.405]]}, "atoms_between_A": [["Si", 7.518, 3.459, 3.199], ["Si", 3.758, 3.457, 3.2], ["Co", 3.758, 1.188, 3.596], ["Co", 7.518, 1.189, 3.597], ["Si", 1.88, 5.159, 4.005], ["Si", 5.639, 5.155, 4.01], ["Si", 1.881, 0.621, 4.797], ["Si", 5.637, 0.621, 4.791], ["Co", 7.527, 4.589, 5.216], ["Co", 3.752, 4.587, 5.213], ["Si", 3.757, 2.319, 5.6], ["Si", 7.52, 2.325, 5.589], ["Si", 5.638, 4.026, 6.412], ["Si", 1.881, 4.029, 6.438], ["Co", 5.643, 1.746, 6.792], ["Co", 1.874, 1.746, 6.805], ["Si", 3.749, 5.705, 7.213], ["Si", 7.527, 5.708, 7.217], ["Si", 7.511, 1.197, 7.966], ["Si", 3.76, 1.193, 7.985], ["Co", 5.642, 5.159, 8.441], ["Co", 1.867, 5.145, 8.519], ["Si", 5.654, 2.88, 8.76], ["Si", 1.869, 2.878, 8.785], ["Si", 3.82, 4.561, 9.635], ["Si", 7.46, 4.552, 9.662], ["Co", 3.77, 2.336, 10.012], ["Co", 7.509, 2.265, 10.087], ["Si", 0.203, 0.072, 10.321], ["Si", 3.727, -0.005, 10.433], ["Si", 5.593, 1.574, 10.987], ["Si", 1.941, 1.704, 11.024], ["Co", 7.054, 5.644, 12.143], ["Si", 4.07, 3.304, 12.145], ["Si", 7.162, 3.291, 12.144], ["S", 1.735, 5.176, 12.144], ["Co", 4.126, 5.663, 12.146], ["Si", 1.942, 1.703, 13.264], ["Si", 5.594, 1.573, 13.301], ["Si", 3.729, -0.006, 13.856], ["Si", 0.206, 0.071, 13.967], ["Co", 7.51, 2.265, 14.202], ["Co", 3.771, 2.335, 14.277], ["Si", 7.461, 4.55, 14.627], ["Si", 3.822, 4.56, 14.652], ["Si", 1.87, 2.876, 15.504], ["Si", 5.655, 2.878, 15.529], ["Co", 1.869, 5.144, 15.769], ["Co", 5.644, 5.158, 15.847], ["Si", 3.762, 1.192, 16.303], ["Si", 7.512, 1.195, 16.323], ["Si", 7.529, 5.706, 17.072], ["Si", 3.751, 5.703, 17.076], ["Co", 1.876, 1.744, 17.483], ["Co", 5.645, 1.744, 17.497], ["Si", 1.883, 4.027, 17.85], ["Si", 5.64, 4.024, 17.877], ["Si", 3.759, 2.316, 18.689], ["Si", 7.522, 2.322, 18.7], ["Co", 7.529, 4.586, 19.072], ["Co", 3.754, 4.584, 19.075], ["Si", 1.883, 0.618, 19.491], ["Si", 5.639, 0.618, 19.498], ["Si", 1.883, 5.156, 20.284], ["Si", 5.641, 5.152, 20.278], ["Co", 3.761, 1.184, 20.692], ["Co", 7.521, 1.185, 20.691], ["Si", 7.521, 3.455, 21.089], ["Si", 3.761, 3.454, 21.088]], "upper_crystal": {"fills_the_heights_above_A": 21.489, "vectors_A": [[3.7587, 0.0, 0.0], [-1.8793, 6.233, 0.0], [-1.8793, 2.8332, 1.6027]], "atoms_A": [["Co", 3.762, 5.724, 12.674], ["Si", 3.762, 4.59, 14.678], ["Si", 3.762, 2.324, 18.684]]}}, "run_times": ["r²SCAN relaxation between two leads, in our DFT code (121 atoms): 16 s on one H200.", "r²SCAN relaxation of a bicrystal and its third vector, in our DFT code, 2 runs (90 to 180 atoms): 81 to 98 s each on 32 vCPUs (AMD EPYC).", "r²SCAN relaxation of a bicrystal and its third vector, in our DFT code, 2 runs (90 to 180 atoms): 11 to 14 s each on one H200.", "r²SCAN relaxation between two leads, in our DFT code, 2 runs (121 to 242 atoms): 120 to 299 s each on 32 vCPUs (AMD EPYC).", "r²SCAN transmission in our DFT code, 2 runs (181 to 362 atoms): 119 to 395 s each on one H100.", "PBEsol transmission in our DFT code, 2 runs (181 to 362 atoms): 98 to 339 s each on one H100.", "LAK transmission in our DFT code, 2 runs (181 to 362 atoms): 143 to 477 s each on one H100.", "r²SCAN transmission in our DFT code (181 atoms): 1,387 s on 32 vCPUs (AMD EPYC).", "PBEsol transmission in our DFT code (181 atoms): 5,811 s on 32 vCPUs (Intel Xeon).", "LAK transmission in our DFT code (181 atoms): 3,809 s on 32 vCPUs (AMD EPYC)."]}